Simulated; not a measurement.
{"formula": "CrHfN2", "space_group": "I4_1/amd", "property": "magnetic ground state among collinear orders", "method": {"name": "r²SCAN", "program": "dft", "known_error": "On metals of V to Ni other than oxides and halides in our tests, it told rightly whether a magnet has a net moment or is an antiferromagnet in 82 of 96, made strong magnets' net moments 14% too large on average, and gave moments to 13 of 22 that have no magnetic order. Its competing phases and elements may have used any of our builds. Put on one zero, their energies agreed within 0.13 meV per atom in nine of ten, but about one magnetic run in fifty ended in another state."}, "notes": ["The moments are spins alone, and a site's is that within a sphere whose radius is about 0.4 of its atom's shortest bond.", "The values with spin–orbit coupling rest on a further run, with no atom moved and the spins started along c. All the others leave it out.", "The polarisation is averaged over about 0.1 eV.", "Moments that are too large can reverse the polarisation's sign, as they do in iron.", "In our tests r²SCAN made most magnetic metals' net moments too large, a few by over half. A weak moment can be several times too large, and even a large one may not be real.", "r²SCAN puts the magnetic metals Cr, Fe and Co too low in energy beside many of their compounds, so this crystal's energy above the hull may be too high."], "caution": "Some of these results are doubtful; see the notes after them.", "structure": {"origin_choice": 2, "cell": {"a": 4.419, "c": 8.648}, "sites": [["Cr", "4a", 0, 0.75, 0.125], ["Hf", "4b", 0, 0.25, 0.375], ["N", "8e", 0, 0.25, 0.1204]], "relaxed_in": "r²SCAN", "starting_structure": "a calculated one from the Alexandria database"}, "values": {"magnetic_order": "ferromagnetic", "kind_of_order_is_decided_in_this_method": true, "net_moment_μB_per_formula_unit": 2.87, "magnetisation_T": 0.79, "site_moments_μB": {"Cr": 2.61, "Hf": -0.07}, "spin_polarisation_at_fermi_level_percent": 21, "with_spin_orbit": {"sizes_of_spin_moments_μB": {"Cr": 2.63}, "net_spin_moment_μB_per_formula_unit": 2.9}, "without_it_on_the_same_k_points": {"sizes_of_spin_moments_μB": {"Cr": 2.63}, "net_spin_moment_μB_per_formula_unit": 2.9}, "list_of_orders": [{"order": "parallel spins", "energy_meV_per_magnetic_atom": 0}, {"order": "spins opposed in half of the Cr–Cr pairs at 3.09 Å, none at 4.42 Å and half at 6.85 Å", "energy_meV_per_magnetic_atom": 69}, {"order": "spins opposed in all of the Cr–Cr pairs at 3.09 Å, none at 4.42 Å and all at 6.85 Å", "energy_meV_per_magnetic_atom": 139}, {"order": "spins opposed in 1/4 of the Cr–Cr pairs at 3.09 Å, half at 4.42 Å and 1/4 at 6.85 Å", "energy_meV_per_magnetic_atom": 157}, {"order": "spins opposed in half of the Cr–Cr pairs at 3.09 Å, all at 4.42 Å and half at 6.85 Å", "energy_meV_per_magnetic_atom": 359}]}, "ground_state": {"method": "r²SCAN", "program": "dft", "energy_above_hull_meV_per_atom": 38}, "notes_on_the_results": {"notes": ["By their coarse meshes of k-points, the list's energies can be several meV off.", "The pairs that N bridges at over 140° are Cr–N–Cr at 4.42 Å (178°).", "This is the lowest state found from eight collinear starts. The list's distances and energies, per Cr, are from rougher runs with fewer k-points, on the structure relaxed from parallel spins. With the two compared states relaxed and with the full k-points, the best other state lies 67 meV per Cr higher. The list leaves out further states, from +175 up."]}}